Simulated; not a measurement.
{"formula": "C3H2AgN3O3", "space_group": "P2_1/c", "property": "Bader charges", "method": {"name": "r²SCAN+rVV10, with Bader's analysis of the density", "program": "our DFT code", "known_error": "In our tests on over 100 crystals, our DFT code's and VASP's mean charges of an element differed by 0.01 e in the median, and by about 0.3 e at most, in perchlorates, where our DFT code's match a calculation with all the electrons."}, "notes": ["Sites are numbered by element in the order of the structure's list, and are given only where an element's atoms differ by 0.05 e or more.", "A Bader charge is not an oxidation state: in a salt it's usually smaller, and in an alloy it also counts how the atoms share the space.", "Our own script averages the atoms' charges, and gives any maximum of the density on a bond between two like atoms of a non-metal or metalloid to those atoms.", "The remaining notes are on the crystal's structure and ground state.", "r²SCAN+rVV10 puts Cu's and Ag's filled d levels too high, so such a compound's gap is typically 0.6 to 1.1 eV too narrow, and can close."], "structure": {"cell": {"a": 3.418, "b": 15.458, "c": 9.511, "beta": 97.01}, "sites": [["Ag", "4e", 0.2441, 0.0751, 0.1745], ["C", "4e", 0.2506, 0.0852, 0.6535], ["C", "4e", 0.4171, 0.1478, 0.7591], ["C", "4e", 0.3995, 0.6175, 0.6115], ["O", "4e", 0.2107, 0.231, 0.134], ["O", "4e", 0.2899, 0.0052, 0.6817], ["O", "4e", 0.4272, 0.7158, 0.1634], ["N", "4e", 0.0578, 0.1118, 0.5323], ["N", "4e", 0.2655, 0.5887, 0.5031], ["N", "4e", 0.4013, 0.2366, 0.7425], ["H", "4e", 0.0283, 0.1759, 0.5126], ["H", "4e", 0.0652, 0.568, 0.0406]], "relaxed_in": "r²SCAN+rVV10", "starting_structure": "a measured one from the Crystallography Open Database"}, "values": {"mean_charges_e": {"Ag": 0.76, "C": 1.0, "O": -0.78, "N": -0.82, "H": 0.51}, "charges_of_unlike_sites_e": {"C1": 1.54, "C2": 0.52, "C3": 0.95, "O1": -0.55, "O2": -1.25, "O3": -0.55, "N1": -1.33, "N2": -1.32, "N3": 0.2}, "mean_basin_volumes_Å3": {"Ag": 18.7, "C": 7.1, "O": 14.3, "N": 12.4, "H": 2.3}}, "ground_state": {"method": "r²SCAN+rVV10", "program": "our DFT code", "energy_above_hull_meV_per_atom": 456, "magnetic_order": "none"}, "run_times": {"this_property": ["Our DFT code, r²SCAN+rVV10 single point with Bader charges (48 atoms, 88 k-points): 40 s on 16 vCPUs (AMD EPYC)."]}}